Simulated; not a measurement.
{"fragment": "AlH3Cl", "formula": "AlH3Cl", "face": "θ-CuAl₂(001)", "about": "Part of a network of reactions for the thermal atomic layer deposition of CuAl2 on itself. The slab was cut from the crystal at rev-vdW-DF2's lattice (a = 6.044, c = 4.870 Å), and is 7.1 Å thick, with its lowest 55% of atoms held and Al outermost. In rev-vdW-DF2 it had the lowest surface energy of 29 endings of 9 low-index faces that aren't polar, each in its smallest cell, at chemical potentials midway between those of the film's equilibria with its two neighbouring solids. In rev-vdW-DF2's tests of this slab with Cl, CO and an adatom, a finer k-mesh than the energies' moved an energy of adsorption by up to 0.07 eV (5.8%), a wider cell (where the site was the same) by 0.02 eV (1.8%), and more held layers by 0.10 eV (8.0%), where the percentages are of those energies' mean size. The film is taken to be this form of the crystal, though it may grow in another, or be amorphous.", "method": "Plane-wave PAW DFT. rev-vdW-DF2 made the structures and vibrations, from starts that learned potentials proposed, and r²SCAN+rVV10, optB88-vdW and RPBE are single points on those structures. optB88-vdW is close kin to rev-vdW-DF2, so their agreement shows little, and RPBE has no dispersion, so it binds large fragments too weakly. A star marks what is adsorbed. Each fragment is alone in its cell on a clean face, where a film that grows is crowded and rough. Energies are electronic, with no zero-point energy unless they say so. The slab is Al64Cu24, with its lowest 48 atoms held, in a cell of 1.46 nm² by 25 Å, with a dipole correction. Its k-mesh is 3×3 for structures and 3×3 for energies, which are extrapolated from a Gaussian smearing of 0.2 eV. Each energy had a search for lower electronic states. rev-vdW-DF2's also tested for a magnet, and the other methods have spin only where it found one. Free molecules and solids were relaxed in rev-vdW-DF2 too, in cells and meshes of their own, and each method has one cutoff for them and the slab. Atoms count as bonded within 1.22 times the sum of their covalent radii plus 0.1 Å, and hollows of different stacking aren't told apart. Wavenumbers are with the slab held still, so by the reduced mass the stretch of a bond to one of its atoms is too low, by up to about half where that atom is much the lighter.", "search": "The learned potential PET-MAD relaxed 40 starts, which were made by docking it at random sites. It then tried 16 changes to the lowest. Another learned potential relaxed 96 more starts. DFT relaxed 5 of the proposed structures.", "known_errors": ["Against 9 binding energies of H, O and small molecules on Ru, Rh and Ir, derived from measurements, the mean absolute error was 0.33 eV (29% of the mean size) in rev-vdW-DF2, 0.49 (43%) in r²SCAN+rVV10, 0.33 (29%) in optB88-vdW and 0.29 (25%) in RPBE. In rev-vdW-DF2, all of them were too strong. RPBE's error is mostly that of NH₃ and two alkanes, which it binds too weakly or not at all. In rev-vdW-DF2, 7 differences between them of over 0.2 eV (0.61 on average) were 25% off, and 100% had the right sign. So rev-vdW-DF2 missed our pass mark (0.2 eV and 25%, with differences under 50% off and 85% right in sign). Trends between faces are barely tested. No measured case had a halogen, a precursor or a large ligand, or was on Mo or a compound.", "In all 26 whole reactions that were checked against tabulated enthalpies (of metal halides, carbonyls and RuO₄), all four methods put the way from the gaseous precursor to the film too far uphill, by a mean 1.6 to 1.9 eV a molecule (47% to 57% of the mean size). Their spread doesn't show this error, and how it's shared among the steps is unknown.", "A random 75 early fragments were searched again, about three times as hard and from another seed. In rev-vdW-DF2 that found a state over 0.1 eV lower (3% of a mean formation energy) in 6 of them, by at most 0.8 eV. The larger ones among them had had about 50 to 65 starts on PET-MAD, where later ones have 112."], "first_starts_that_became_something_else_on_PET-MAD": {"AlH2Cl* + H*": 6, "AlH3* + Cl*": 4, "AlHCl* + H2*": 1}, "formation_energy_eV": {"reaction": "Al(solid) + HCl(g) + H2(g) → AlH3Cl*", "rev-vdW-DF2": -2.33, "r²SCAN+rVV10": -2.61, "optB88-vdW": -2.51, "RPBE": -1.68, "range": "0.93 eV, 41% of their mean size (0.28 eV without RPBE)", "signs": "agree"}, "in_rev-vdW-DF2": {"bonded": "Al to 4 Al and 1 Cu; Cl to 1 Al; H to 1 Al (×3)", "bonds_to_the_slab_Å": {"Al1–Cu(s)": [2.48], "Al1–Al(s)": [2.73, 2.76, 2.76, 2.89], "Cl2–Al(s)": [2.53], "H3–Al(s)": [1.76], "H4–Al(s)": [1.76], "H5–Al(s)": [1.83]}, "own_bonds_Å": {"Al1–Cl2": 2.28, "Al1–H3": 1.77, "Al1–H4": 1.76, "Al1–H5": 1.72}, "bader_charge_e": -1.21, "bader_charges_e": {"Al1": 2.11, "Cl2": -0.86, "H3": -0.82, "H4": -0.82, "H5": -0.81}, "work_function_eV": {"clean": 4.06, "with_it": 4.15}, "d_band_centre_of_the_bonded_atoms_when_clean_eV": -3.8, "largest_move_of_a_slab_atom_Å": 0.24, "wavenumbers_cm-1": "85 96 152 229 235 365 554 634 737 944 1159 1181 1214 1244 1364", "poses_and_their_eV_above_it_on_the_structures_mesh": [["Al to 4 Al and 1 Cu; Cl to 1 Al; H to 1 Al (×3)", 0.0], ["Al to 3 Al; Cl to 1 Al; H to 1 Al (×2)", 0.03], ["Al to 2 Al; H to 1 Al (×3)", 0.2]], "structure_Å": "Al1 0.00 0.00 1.57; Cl2 1.65 -1.23 2.57; H3 -1.09 -1.39 1.76; H4 1.00 1.44 1.77; H5 -1.38 1.00 1.82; Cu(s) 0.08 -0.06 -0.91; Al(s) 1.11 2.08 0.14; Al(s) 2.24 -1.10 0.11; Al(s) -2.07 1.05 0.13; Al(s) -1.04 -2.14 0.16"}, "run_times": ["a search for a fragment's poses with the learned potential PET-MAD (93 atoms): 189 s on 16 vCPUs (AMD EPYC).", "relaxations with a learned potential, and not DFT (93 atoms): 13 s on one shared H100.", "rev-vdW-DF2 relaxation of a slab, 6 runs (88 to 93 atoms): 45 to 279 s each on 16 vCPUs (AMD EPYC).", "rev-vdW-DF2 single point on a slab, with a search for lower electronic states, 4 runs (88 to 93 atoms): 29 to 352 s each on 16 vCPUs (AMD EPYC).", "r²SCAN+rVV10 single point on a slab, with a search for lower electronic states, 2 runs (88 to 93 atoms): 112 to 213 s each on 16 vCPUs (AMD EPYC).", "optB88-vdW single point on a slab, with a search for lower electronic states, 2 runs (88 to 93 atoms): 32 to 59 s each on 16 vCPUs (AMD EPYC).", "RPBE single point on a slab, with a search for lower electronic states, 2 runs (88 to 93 atoms): 33 to 34 s each on 16 vCPUs (AMD EPYC).", "rev-vdW-DF2 force constants of an adsorbate by finite differences in the DFT code (93 atoms): 1,133 s on 16 vCPUs (AMD EPYC)."]}